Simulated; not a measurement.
{"material": "AlN with Y on 33.3% of the cation sites, as a (0001) film at 0% biaxial strain", "series": ["AlN with 16 X on cation sites, in a cell of 48 formula units, as a film at 0% strain: the element X changes", "AlN with n Y on cation sites, in a cell of 48 formula units, as a film at 0% strain: the number n changes", "AlN with 16 Y on cation sites, in a cell of 48 formula units, as a film: the strain changes"], "method": "Plane-wave PAW DFT in our DFT code, with static nuclei, in a neutral periodic cell of 48 formula units, Al32Y16N48. Structures were searched with the learned potential PET-MAD, which also proposed the steps, and relaxed on r²SCAN+rVV10's forces at the k-point (¼, ¼, ¼). Values in r²SCAN, PBEsol and LDA are each relaxed again in that functional, on its own lattice, and HSE06's are single points on the r²SCAN+rVV10 structures. Energies, gaps and charges are taken on four k-points that include Γ, after a search for lower electronic states, which also tries spin in the main method, and in the others if the gap is narrow. A gap is between the last filled and the first empty level there, a defect's included. The smooth cutoff is centred at 570 eV, or 510 eV in HSE06. The film is a bulk cell with no surfaces, whose plane is held at this strain from the same composition's stress-free wurtzite phase (positive is tensile). Its height is free. The cations are in one fixed quasi-random arrangement. VASP 6.6.1 repeated the r²SCAN+rVV10 points at (¼, ¼, ¼) and 600 eV. Coordinations are Hoppe's effective ones, with their weighted bond lengths. The layered structure is the wurtzite's own cell, relaxed with each column's mean buckling held at zero, so it needn't be a minimum. Two cells' levels are lined up by the mean electrostatic potential at their N atoms. There is no vibrational, surface or interface energy.", "known_errors": ["The checks against measurements give mean differences, for r²SCAN+rVV10 unless another method is named. Our marks were set beforehand. A value's is in brackets, and changes between compositions or stresses have to be within 50% of their size, with 80% going the right way.", "The lattice constant a, against AlScN and GaScN films: 0.8% off on 13 values (mark 1%); the changes are 31% off; 9 of 9 go the right way. This met our marks.", "The ratio c/a, against AlScN, AlBN, GaScN and ZnMgO films: 0.9% off on 20 values (mark 1.5%); the changes are 33% off; 12 of 12 go the right way. This met our marks.", "The HSE06 gap, against AlScN, AlBN, AlYN and ZnMgO films: 12% off on 13 values (mark 10%); the changes are 39% off; 7 of 8 go the right way. This missed our marks.", "The dopant's share past which rock salt is lower than wurtzite, against where it first appears in films: 33% off on 4 values (mark 25%). This missed our marks. It's 49% against 35 to 40% in AlScN, 37% against 58% in ZnMgO, and 19% against 30% in AlCrN.", "Other dopants weren't checked, nor the effects of vacancies or strain.", "VASP's r²SCAN+rVV10 differs by 1% on 7 energies (of 339 meV per formula unit on average).", "In undoped crystals, on 33 energies (of 350 meV per formula unit on average), the differences from the RPA are 3% for r²SCAN+rVV10, 5% for r²SCAN, 9% for PBEsol, 6% for LDA and 4% for HSE06.", "A doped cell's stress-free phases are searched twice, the second time harder. So a lower form may remain.", "Another quasi-random arrangement of the dopants changed 36 energies between phases by 5% on average, and 27 meV per formula unit at most."], "energy_over_the_wurtzite_phase_meV_per_formula_unit": {"layered hexagonal (held flat)": {"r²SCAN+rVV10": 334.6, "r²SCAN": 334.9, "PBEsol": 296.8, "LDA": 306.2, "HSE06": 325.7, "r²SCAN+rVV10 in VASP": 336.3, "methods_agree_on_the_sign": "yes"}}, "lowest_of_these": {"r²SCAN+rVV10": "wurtzite", "r²SCAN": "wurtzite", "PBEsol": "wurtzite", "LDA": "wurtzite", "HSE06": "wurtzite", "r²SCAN+rVV10 in VASP": "wurtzite"}, "changes": {"from": "AlN with Y on 33.3% of the cation sites, stress-free", "the layered hexagonal (held flat) phase's energy over the wurtzite phase's, in meV per formula unit": {"r²SCAN+rVV10": 126.8, "r²SCAN": 120.7, "PBEsol": 130.3, "LDA": 137.8, "HSE06": 125.9, "methods_agree_on_the_sign": "yes"}, "the wurtzite phase's gap, in eV": {"r²SCAN+rVV10": 0.0, "r²SCAN": 0.0, "PBEsol": 0.0, "LDA": 0.0, "HSE06": 0.0, "methods_agree_on_the_sign": "too close to tell"}, "the wurtzite phase's last filled and first empty levels, in eV": {"HSE06": [0.0, 0.0]}}, "phases": {"wurtzite": {"search": "PET-MAD relaxed 17 starts, of which 17 kept this phase, and r²SCAN+rVV10 refined 1.", "r²SCAN+rVV10": {"a_A": 3.346, "c_A": 5.169, "c_over_a": 1.545, "mean_u": 0.3931, "least_and_most_buckling_of_a_column_A": [0.24, 0.74], "volume_per_cation_site_A3": 25.05, "by_element": {"Al": {"coordination": 3.9, "bond_A": 1.922, "bader_charge_e": 2.48}, "Y": {"coordination": 4.1, "bond_A": 2.228, "bader_charge_e": 1.96}, "N": {"coordination": 3.4, "bond_A": 1.967, "bader_charge_e": -2.31}}, "mean_stress_in_the_plane_GPa": 0.0}, "r²SCAN": {"a_A": 3.35, "c_A": 5.182}, "PBEsol": {"a_A": 3.35, "c_A": 5.151}, "LDA": {"a_A": 3.325, "c_A": 5.107}, "gap_eV": {"r²SCAN+rVV10": 3.16, "r²SCAN": 3.19, "PBEsol": 2.68, "LDA": 2.68, "HSE06": 3.91}}, "layered hexagonal (held flat)": {"r²SCAN+rVV10": {"a_A": 3.346, "c_A": 4.911, "c_over_a": 1.468, "mean_u": 0.5, "least_and_most_buckling_of_a_column_A": [0.0, 0.0], "volume_per_cation_site_A3": 23.81, "by_element": {"Al": {"coordination": 3.4, "bond_A": 1.859, "bader_charge_e": 2.49}, "Y": {"coordination": 4.2, "bond_A": 2.194, "bader_charge_e": 1.95}, "N": {"coordination": 2.9, "bond_A": 1.9, "bader_charge_e": -2.31}}, "mean_stress_in_the_plane_GPa": -17.8}, "r²SCAN": {"a_A": 3.35, "c_A": 4.953}, "PBEsol": {"a_A": 3.35, "c_A": 4.832}, "LDA": {"a_A": 3.325, "c_A": 4.78}, "gap_eV": {"r²SCAN+rVV10": 2.09, "r²SCAN": 2.19, "PBEsol": 1.53, "LDA": 1.46, "HSE06": 2.76}, "last_filled_and_first_empty_levels'_shifts_from_the_wurtzite_phase_eV": {"HSE06": [0.75, -0.4]}}}, "r²SCAN+rVV10_structure_of_the_wurtzite_phase": {"cell_A": [[10.037, 0.0, 0.0], [0.0, 11.59, 0.0], [0.0, 0.0, 10.338]], "fractional_positions": {"Al": "0.9996 0.0169 0.9974; 0.1672 0.2409 0.0002; 0.9964 0.1561 0.2482; 0.9922 0.0131 0.5044; 0.1436 0.2568 0.5022; 0.9917 0.1720 0.7511; 0.1592 0.4116 0.7516; 0.9889 0.6756 0.2658; 0.1526 0.9304 0.2627; 0.9851 0.4946 0.5160; 0.9894 0.6709 0.7435; 0.1552 0.9224 0.7525; 0.3311 0.1686 0.2675; 0.5105 0.4047 0.2641; 0.5170 0.2477 0.4911; 0.3396 0.4942 0.0107; 0.5039 0.7438 0.9959; 0.5201 0.9208 0.2636; 0.5212 0.7502 0.5087; 0.5127 0.9071 0.7426; 0.8305 0.2443 0.9912; 0.6756 0.1565 0.2655; 0.6815 0.9956 0.5039; 0.8328 0.2478 0.5087; 0.6766 0.1612 0.7397; 0.8285 0.4109 0.7456; 0.6535 0.4962 0.9948; 0.8425 0.9224 0.2640; 0.6818 0.5020 0.5105; 0.8279 0.7505 0.5114; 0.6750 0.6675 0.7469; 0.8433 0.9254 0.7417", "Y": "0.1546 0.4075 0.2338; 0.9895 0.4931 0.9737; 0.1463 0.7593 0.0072; 0.1523 0.7593 0.4913; 0.3384 0.9933 0.0074; 0.5068 0.2569 0.0135; 0.3441 0.9995 0.4829; 0.3261 0.1633 0.7316; 0.5093 0.4138 0.7370; 0.3428 0.6763 0.2372; 0.3303 0.4902 0.4838; 0.3346 0.6734 0.7520; 0.6735 0.0006 0.9961; 0.8294 0.4074 0.2521; 0.8220 0.7605 0.9874; 0.6736 0.6670 0.2493", "N": "0.9972 0.0020 0.1888; 0.1649 0.2186 0.1868; 0.9892 0.1703 0.4377; 0.1291 0.4116 0.4471; 0.0010 0.0126 0.6885; 0.1356 0.2600 0.6865; 0.9995 0.1771 0.9389; 0.1866 0.4027 0.9542; 0.9880 0.5298 0.1864; 0.1467 0.7669 0.2341; 0.9702 0.6519 0.4521; 0.1418 0.9429 0.4398; 0.9952 0.4985 0.7102; 0.1417 0.7627 0.7110; 0.9881 0.6684 0.9201; 0.1479 0.9379 0.9351; 0.3419 0.0008 0.2377; 0.5061 0.2389 0.2326; 0.3256 0.1979 0.4543; 0.5337 0.4096 0.4505; 0.3349 0.9700 0.7029; 0.5230 0.2317 0.6740; 0.3255 0.1716 0.9452; 0.4926 0.4322 0.9460; 0.3531 0.4807 0.2087; 0.5147 0.7808 0.1740; 0.3565 0.6823 0.4594; 0.5373 0.9035 0.4440; 0.3099 0.4896 0.6955; 0.5283 0.7525 0.6881; 0.3385 0.6584 0.9832; 0.5083 0.8904 0.9219; 0.6771 0.0009 0.2164; 0.8328 0.2243 0.1796; 0.6785 0.1597 0.4489; 0.8312 0.4102 0.4690; 0.6750 0.9979 0.6920; 0.8331 0.2480 0.6922; 0.6792 0.1733 0.9212; 0.7998 0.4011 0.9346; 0.6472 0.4844 0.1790; 0.8514 0.7699 0.2038; 0.6742 0.6628 0.4620; 0.8423 0.9166 0.4530; 0.6923 0.5128 0.6904; 0.8325 0.7580 0.6991; 0.6474 0.6513 0.9350; 0.8587 0.9374 0.9221"}}, "run_times": ["one phase's search with PET-MAD, and its r²SCAN+rVV10 relaxations in our DFT code (96 atoms): 172 s on 4 vCPUs (AMD EPYC).", "one phase's search with PET-MAD, and its r²SCAN+rVV10 relaxations in our DFT code (96 atoms): 146 s on 8 vCPUs (AMD EPYC).", "one phase's r²SCAN+rVV10 relaxations in our DFT code as a clamped film, with starts and steps from PET-MAD (96 atoms): 91 s on 8 vCPUs (AMD EPYC).", "one route's r²SCAN+rVV10 relaxations and elastic bands in our DFT code, with starts and steps from PET-MAD (96 atoms): 902 s on 8 vCPUs (AMD EPYC 9755).", "r²SCAN+rVV10 single points in our DFT code, with a search for lower electronic states and Bader charges (96 atoms): 511 s on 8 vCPUs (AMD EPYC 9755).", "the phases, bands and saddle relaxed again in r²SCAN, in our DFT code, with steps from PET-MAD (96 atoms): 468 s on 8 vCPUs (AMD EPYC 9755).", "r²SCAN single points in our DFT code, with a search for lower electronic states (96 atoms): 228 s on 8 vCPUs (AMD EPYC 9755).", "the phases, bands and saddle relaxed again in PBEsol, in our DFT code, with steps from PET-MAD (96 atoms): 612 s on 8 vCPUs (AMD EPYC 9755).", "PBEsol single points in our DFT code, with a search for lower electronic states (96 atoms): 46 s on 8 vCPUs (AMD EPYC 9755).", "the phases, bands and saddle relaxed again in LDA, in our DFT code, with steps from PET-MAD (96 atoms): 526 s on 8 vCPUs (AMD EPYC 9755).", "LDA single points in our DFT code, with a search for lower electronic states (96 atoms): 71 s on 8 vCPUs (AMD EPYC 9755).", "HSE06 single points in our DFT code, with a search for lower electronic states (96 atoms): 25 s on one H100."]}